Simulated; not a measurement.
{"series": "cyclo[C(CHCH3)CHCHCHCH]*, on the clean faces of conductors", "what_changes": "the face", "about": "These values are gathered from the members' own records, and the series may have further members that aren't given here. A pair of members is compared in the methods that have both. The methods disagree on it if two put it in opposite orders, each by more than any stated margin, and it's otherwise too close to tell if one is within that margin. Signs are counted likewise. A percentage is null where the mean size is within the margin. Agreement between methods doesn't show that they're right.", "quantities": [{"quantity": "the energy of cyclo[C(CHCH3)CHCHCHCH](g) → cyclo[C(CHCH3)CHCHCHCH]*, in eV", "methods_and_checks": ["Plane-wave PAW DFT. rev-vdW-DF2 made the structures and vibrations, from starts that learned potentials proposed, and r²SCAN+rVV10, optB88-vdW and RPBE are single points on those structures. optB88-vdW is close kin to rev-vdW-DF2, so their agreement shows little, and RPBE has no dispersion, so it binds large fragments too weakly. A star marks what is adsorbed. Each fragment is alone in its cell on a clean face, where a film that grows is crowded and rough. Energies are electronic, with no zero-point energy unless they say so. Against 9 binding energies of H, O and small molecules on Ru, Rh and Ir, derived from measurements, the mean absolute error was 0.33 eV (29% of the mean size) in rev-vdW-DF2, 0.49 (43%) in r²SCAN+rVV10, 0.33 (29%) in optB88-vdW and 0.29 (25%) in RPBE. In rev-vdW-DF2, all of them were too strong. RPBE's error is mostly that of NH₃ and two alkanes, which it binds too weakly or not at all. In rev-vdW-DF2, 7 differences between them of over 0.2 eV (0.61 on average) were 25% off, and 100% had the right sign. So rev-vdW-DF2 missed our pass mark (0.2 eV and 25%, with differences under 50% off and 85% right in sign). Trends between faces are barely tested. No measured case had a halogen, a precursor or a large ligand, or was on Mo or a compound."], "members": [{"member": "CoAl(110)", "rev-vdW-DF2": -2.4, "r²SCAN+rVV10": -2.82, "optB88-vdW": -2.23, "RPBE": -0.79}, {"member": "CoSi₂(110)", "rev-vdW-DF2": -2.22, "r²SCAN+rVV10": -2.59, "optB88-vdW": -2.15, "RPBE": -0.53}, {"member": "CoSi₂(111)", "rev-vdW-DF2": -1.68, "r²SCAN+rVV10": -2.06, "optB88-vdW": -1.61, "RPBE": -0.23}, {"member": "CsCl-type RuSi(110)", "rev-vdW-DF2": -1.72, "r²SCAN+rVV10": -1.85, "optB88-vdW": -1.61, "RPBE": -0.13}, {"member": "Ir(111)", "rev-vdW-DF2": -3.68, "r²SCAN+rVV10": -4.26, "optB88-vdW": -3.48, "RPBE": -1.67}, {"member": "Ir(211)", "rev-vdW-DF2": -3.97, "r²SCAN+rVV10": -4.53, "optB88-vdW": -3.8, "RPBE": -2.12}, {"member": "IrAl(110)", "rev-vdW-DF2": -2.42, "r²SCAN+rVV10": -2.81, "optB88-vdW": -2.21, "RPBE": -0.87}, {"member": "IrSi(011)", "rev-vdW-DF2": -2.26, "r²SCAN+rVV10": -2.66, "optB88-vdW": -2.18, "RPBE": -0.73}, {"member": "Mo(110)", "rev-vdW-DF2": -3.71, "r²SCAN+rVV10": -4.12, "optB88-vdW": -3.5, "RPBE": -1.81}, {"member": "Ni(111)", "rev-vdW-DF2": -2.83, "r²SCAN+rVV10": -3.0, "optB88-vdW": -2.71, "RPBE": -0.86}, {"member": "NiAl(100)", "rev-vdW-DF2": -3.37, "r²SCAN+rVV10": -3.67, "optB88-vdW": -3.36, "RPBE": -1.95}, {"member": "NiAl(110)", "rev-vdW-DF2": -1.34, "r²SCAN+rVV10": -1.61, "optB88-vdW": -1.26, "RPBE": 0.28}, {"member": "NiSi(010)", "rev-vdW-DF2": -3.13, "r²SCAN+rVV10": -3.67, "optB88-vdW": -3.01, "RPBE": -1.5}, {"member": "NiSi(111)", "rev-vdW-DF2": -2.38, "r²SCAN+rVV10": -2.71, "optB88-vdW": -2.36, "RPBE": -0.95}, {"member": "NiSi₂(111)", "rev-vdW-DF2": -2.21, "r²SCAN+rVV10": -2.45, "optB88-vdW": -2.22, "RPBE": -0.88}, {"member": "Ni₂Al₃(10-11)", "rev-vdW-DF2": -2.86, "r²SCAN+rVV10": -3.08, "optB88-vdW": -2.87, "RPBE": -1.55}, {"member": "Rh(100)", "rev-vdW-DF2": -4.02, "r²SCAN+rVV10": -4.57, "optB88-vdW": -3.89, "RPBE": -2.09}, {"member": "Rh(111)", "rev-vdW-DF2": -3.64, "r²SCAN+rVV10": -4.16, "optB88-vdW": -3.5, "RPBE": -1.64}, {"member": "Rh(211)", "rev-vdW-DF2": -3.67, "r²SCAN+rVV10": -4.17, "optB88-vdW": -3.56, "RPBE": -1.77}, {"member": "Ru(0001)", "rev-vdW-DF2": -3.75, "r²SCAN+rVV10": -4.21, "optB88-vdW": -3.57, "RPBE": -1.74}, {"member": "Ru(10-11)", "rev-vdW-DF2": -3.98, "r²SCAN+rVV10": -4.48, "optB88-vdW": -3.73, "RPBE": -1.92}, {"member": "RuAl(100)", "rev-vdW-DF2": -2.64, "r²SCAN+rVV10": -2.63, "optB88-vdW": -2.68, "RPBE": -1.41}, {"member": "δ-Ni₂Si(100)", "rev-vdW-DF2": -2.7, "r²SCAN+rVV10": -2.99, "optB88-vdW": -2.57, "RPBE": -1.12}], "agreement": {"margin": 0.05, "all methods but RPBE": {"on_each_member's_sign": {"agree": 23, "disagree": 0}, "on_each_pair's_order": {"agree": 218, "disagree": 8, "too_close_to_tell": 27}}, "all methods": {"on_each_member's_sign": {"agree": 22, "disagree": 1}, "on_each_pair's_order": {"agree": 208, "disagree": 20, "too_close_to_tell": 25}}, "r²SCAN+rVV10 against rev-vdW-DF2": {"on_each_member's_sign": {"agree": 23, "disagree": 0}, "on_each_pair's_order": {"agree": 224, "disagree": 3, "too_close_to_tell": 26}, "mean_difference": -0.37, "mean_absolute_difference_as_percent_of_the_mean_size": 12.8, "mean_absolute_difference_in_changes_between_members_as_percent_of_their_mean_size": 18.6}, "optB88-vdW against rev-vdW-DF2": {"on_each_member's_sign": {"agree": 23, "disagree": 0}, "on_each_pair's_order": {"agree": 228, "disagree": 1, "too_close_to_tell": 24}, "mean_difference": 0.11, "mean_absolute_difference_as_percent_of_the_mean_size": 4.0, "mean_absolute_difference_in_changes_between_members_as_percent_of_their_mean_size": 9.7}, "RPBE against rev-vdW-DF2": {"on_each_member's_sign": {"agree": 22, "disagree": 1}, "on_each_pair's_order": {"agree": 220, "disagree": 10, "too_close_to_tell": 23}, "mean_difference": 1.68, "mean_absolute_difference_as_percent_of_the_mean_size": 58.0, "mean_absolute_difference_in_changes_between_members_as_percent_of_their_mean_size": 31.7}}}]}